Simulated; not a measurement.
{"material": "amorphous La₅₅Al₄₀Ta₅ oxide", "family": "amorphous high-κ oxides", "design": {"base": "La", "second": "Ta", "second_percent": 5, "third": "Al", "third_percent": 40, "fourth": null, "fourth_percent": 0, "nitrogen": 0}, "nominal_atomic_percent": {"Al": 15.69, "La": 21.57, "O": 60.78, "Ta": 1.96}, "method": "One cell of this glass, which learned potentials quenched from the melt and DFT then relaxed. One cell's values scatter about the glass's. Springs kept the hot anions from pairing. So fast a quench leaves more disorder than a real glass has, and the composition may really crystallise or unmix. VASP then calculated the cells in r²SCAN+rVV10 at one k-point, without spin. A learned potential proposes how the ions follow a strain or a field, and directions in which it slides are pinned. That can leave one cell's modulus a fifth too high. The moduli are Voigt's averages, an upper bound. Neighbours are counted within 1.32 times the cation's usual distance to its three nearest anions, and their means are over the cations. The mean bond length averages each kind of bond's median. The formation energy is from the elements' crystals and molecules, with no correction. The electrons' responses are plain r²SCAN's. The spectrum is of independent electrons on a finer mesh, with the empty bands raised by HSE06's shift. Tauc's line is fitted where α is 30,000 to 200,000 per cm, and no gap is given where it ends well below the cells' lowest transitions. The index is at 633 nm, from ε∞ in a finite field, with that spectrum's dispersion.", "check_against_measurements": {"summary": "Against measurements on dense films and bulk glasses of oxides and oxynitrides, this method's mean error, and its root-mean-square error in a change, were: density 1% low and 5% (45 cases); Young's modulus 18% low and 21% (29 cases); index 1% high and 3% (34 cases); dielectric constant κ 3% low and 37% (76 cases); Tauc gap 13% low and 23% (31 cases, and 1 with no value). Over amorphous materials of all sorts, they were 1% high and 2% for 50 bond lengths, and 1% high and 13% for 53 coordination numbers. No formation energy or thermal conductivity was compared.", "properties": {"density": {"bar": "met", "least_change_taken_as_resolved": "12%"}, "Young's modulus": {"bar": "missed, with an error in a change of 21% (23% among films), against a bar of 11% and 64% for predicting no change", "least_change_taken_as_resolved": "26%"}, "refractive index": {"bar": "missed, with an error in a change of 4.1% among films, against a bar of 3.5% and 19% for predicting no change", "least_change_taken_as_resolved": "7%"}, "dielectric constant κ": {"bar": "missed, with an error in a change of 37% (45% among films), against a bar of 15% and 90% for predicting no change", "least_change_taken_as_resolved": "57%"}, "Tauc gap": {"bar": "missed, with an error in a change of 23%, against a bar of 9% and 39% for predicting no change", "least_change_taken_as_resolved": "26%"}, "mean bond length": {"bar": "missed, with an error in a change of 2.7% among films, against a bar of 2% and 22% for predicting no change", "least_change_taken_as_resolved": "4%"}, "mean coordination number": {"bar": "missed, with an error in a change of 13% (15% among films), against a bar of 10% and 69% for predicting no change", "least_change_taken_as_resolved": "17%"}}}, "known_limit": "In the comparison with measurements, five of nine films with much La or Zr had a calculated κ of 1.6 to 1.8 times the measured one, though two of LaLuO₃ had a third too little. So a rise in κ that comes from adding either may not be real.", "atoms_in_the_cell": {"Al": 16, "La": 22, "O": 62, "Ta": 2}, "density_g_per_cm3": 5.255, "youngs_modulus_gpa": 99.11, "mean_coordination": 5.7, "mean_bond_length_angstrom": 2.265, "formation_energy_ev_per_atom": -3.53, "bulk_modulus_gpa": 89.872, "shear_modulus_gpa": 37.65, "failures": [], "structure_from_the_learned_potential": {"cubic_cell_side_angstrom": 11.522, "positions_angstrom": {"Al": [[2.968, 3.783, 5.408], [3.471, 0.162, 10.998], [3.929, 5.754, 7.067], [8.748, 5.816, 10.017], [10.34, 1.224, 5.306], [7.364, 2.273, 2.412], [11.039, 0.465, 2.322], [5.563, 1.993, 5.883], [5.23, 9.527, 10.049], [8.079, 10.905, 1.903], [8.597, 3.409, 5.257], [1.641, 9.912, 3.508], [10.119, 9.101, 2.703], [4.103, 9.699, 1.548], [5.865, 5.276, 9.763], [1.715, 0.736, 5.653]], "La": [[6.541, 7.585, 1.164], [1.413, 2.927, 0.055], [3.126, 7.012, 10.124], [8.888, 9.469, 10.491], [0.542, 3.632, 3.471], [3.913, 1.392, 3.1], [4.346, 4.464, 0.954], [0.787, 6.809, 5.576], [3.046, 9.496, 6.988], [6.589, 10.256, 4.672], [10.916, 3.77, 8.143], [6.123, 1.57, 11.229], [6.208, 4.793, 4.15], [6.516, 7.879, 7.515], [4.008, 7.489, 4.238], [3.446, 2.267, 8.534], [9.24, 4.853, 1.645], [0.277, 0.071, 8.575], [9.712, 1.734, 10.974], [0.71, 9.936, 0.265], [9.722, 9.601, 6.059], [7.765, 0.78, 7.736]], "O": [[1.961, 8.625, 4.623], [1.008, 2.463, 9.188], [8.242, 5.098, 5.588], [10.068, 7.1, 6.456], [5.635, 3.634, 10.324], [10.525, 5.413, 3.972], [11.496, 10.308, 2.929], [8.916, 0.29, 5.594], [7.824, 7.991, 5.33], [5.259, 6.221, 11.169], [9.514, 0.3, 1.477], [5.072, 6.083, 2.583], [7.432, 10.087, 7.009], [5.16, 5.987, 5.823], [7.328, 5.809, 8.992], [6.938, 0.58, 2.475], [2.076, 11.052, 10.21], [5.403, 1.654, 7.583], [2.88, 7.093, 6.735], [2.438, 9.366, 2.03], [7.36, 9.841, 0.736], [0.924, 8.235, 9.911], [0.423, 6.075, 8.039], [7.997, 6.355, 3.115], [0.674, 8.79, 7.102], [4.026, 11.421, 1.156], [9.697, 4.302, 10.017], [2.607, 3.138, 2.171], [10.409, 8.051, 4.069], [5.173, 9.117, 2.811], [1.926, 2.401, 5.153], [4.293, 8.755, 8.76], [0.705, 0.812, 1.105], [2.535, 5.045, 11.168], [0.064, 0.268, 6.083], [2.244, 5.121, 4.543], [5.717, 2.976, 2.333], [5.242, 0.59, 4.905], [10.122, 9.518, 8.333], [7.854, 0.657, 10.13], [10.159, 2.914, 5.845], [4.555, 3.169, 4.986], [10.96, 1.499, 3.693], [10.255, 8.77, 1.009], [4.97, 8.94, 5.794], [9.939, 1.62, 8.474], [6.784, 8.821, 9.703], [4.933, 11.26, 10.087], [4.434, 8.867, 0.02], [7.197, 2.604, 5.887], [8.212, 6.225, 0.136], [4.632, 5.87, 8.638], [8.289, 3.292, 3.506], [3.096, 4.189, 7.097], [3.554, 1.925, 10.936], [2.306, 11.348, 4.267], [11.118, 3.602, 1.339], [9.712, 7.22, 9.533], [10.669, 11.104, 10.511], [8.028, 2.739, 0.839], [2.482, 0.431, 7.207], [8.625, 9.885, 3.235]], "Ta": [[9.085, 6.637, 4.762], [11.264, 7.781, 8.522]]}}, "structure_relaxed_by_dft": {"cubic_cell_side_angstrom": 11.523, "positions_angstrom": {"Al": [[2.965, 3.776, 5.407], [3.466, 0.164, 11.006], [3.926, 5.748, 7.065], [8.75, 5.82, 10.006], [10.343, 1.225, 5.306], [7.366, 2.267, 2.412], [11.045, 0.466, 2.321], [5.57, 1.996, 5.882], [5.219, 9.521, 10.055], [8.088, 10.9, 1.899], [8.607, 3.414, 5.258], [1.644, 9.915, 3.51], [10.126, 9.1, 2.706], [4.1, 9.698, 1.549], [5.865, 5.271, 9.759], [1.719, 0.734, 5.648]], "La": [[6.543, 7.581, 1.16], [1.415, 2.944, 0.061], [3.107, 6.999, 10.104], [8.887, 9.482, 10.49], [0.529, 3.639, 3.487], [3.911, 1.403, 3.104], [4.354, 4.472, 0.952], [0.784, 6.82, 5.582], [3.032, 9.493, 6.985], [6.583, 10.241, 4.66], [10.929, 3.769, 8.138], [6.125, 1.548, 11.237], [6.218, 4.778, 4.164], [6.511, 7.889, 7.517], [4.009, 7.49, 4.228], [3.45, 2.262, 8.544], [9.217, 4.83, 1.625], [0.282, 0.051, 8.568], [9.72, 1.733, 10.953], [0.711, 9.941, 0.269], [9.724, 9.609, 6.051], [7.752, 0.764, 7.735]], "O": [[1.961, 8.624, 4.622], [0.998, 2.45, 9.201], [8.25, 5.103, 5.592], [10.067, 7.131, 6.486], [5.634, 3.629, 10.336], [10.554, 5.417, 4.03], [11.499, 10.311, 2.934], [8.913, 0.297, 5.592], [7.83, 8.003, 5.34], [5.26, 6.226, 11.157], [9.527, 0.282, 1.465], [5.089, 6.075, 2.588], [7.424, 10.088, 7.015], [5.139, 5.974, 5.801], [7.331, 5.797, 8.981], [6.938, 0.576, 2.45], [2.077, 11.05, 10.211], [5.404, 1.654, 7.584], [2.879, 7.095, 6.757], [2.436, 9.365, 2.033], [7.357, 9.833, 0.741], [0.899, 8.236, 9.912], [0.42, 6.074, 8.032], [8.021, 6.368, 3.117], [0.67, 8.821, 7.109], [4.022, 11.425, 1.166], [9.717, 4.316, 10.008], [2.618, 3.152, 2.173], [10.42, 8.055, 4.076], [5.177, 9.113, 2.809], [1.915, 2.399, 5.151], [4.29, 8.758, 8.757], [0.715, 0.824, 1.111], [2.532, 5.057, 11.177], [0.067, 0.259, 6.07], [2.231, 5.122, 4.563], [5.721, 2.972, 2.325], [5.269, 0.594, 4.898], [10.107, 9.534, 8.332], [7.86, 0.641, 10.133], [10.173, 2.918, 5.839], [4.551, 3.156, 4.981], [10.951, 1.5, 3.69], [10.255, 8.78, 1.005], [4.969, 8.935, 5.79], [9.933, 1.613, 8.468], [6.777, 8.814, 9.714], [4.932, 11.258, 10.099], [4.421, 8.868, 0.02], [7.199, 2.621, 5.894], [8.205, 6.214, 0.124], [4.633, 5.86, 8.633], [8.284, 3.29, 3.508], [3.104, 4.177, 7.099], [3.55, 1.928, 10.941], [2.318, 11.346, 4.266], [11.127, 3.636, 1.347], [9.69, 7.237, 9.532], [10.681, 11.1, 10.508], [8.04, 2.737, 0.843], [2.486, 0.432, 7.203], [8.629, 9.88, 3.235]], "Ta": [[9.09, 6.642, 4.765], [11.24, 7.783, 8.506]]}}, "run_times": ["melt and quench on the learned potential PET-MAD-S 1.6, 6 runs (102 atoms): 4,656 to 5,280 s each on 4 vCPUs (AMD EPYC, Intel Xeon).", "r²SCAN+rVV10 relaxation in VASP, 6 runs (102 atoms): 448 to 593 s each on 16 vCPUs (AMD EPYC, Intel Xeon).", "r²SCAN response to a field in VASP, 4 runs (102 atoms): 1,648 to 3,226 s each on 16 vCPUs (AMD EPYC, Intel Xeon).", "r²SCAN+rVV10 force constants in VASP, 4 runs (102 atoms): 711 to 1,425 s each on 16 vCPUs (AMD EPYC, Intel Xeon).", "r²SCAN+rVV10 elastic constants in VASP, 5 runs (102 atoms): 1,350 to 2,717 s each on 16 vCPUs (AMD EPYC, Intel Xeon).", "HSE06 levels in VASP, 4 runs (102 atoms): 279 to 649 s each on 16 vCPUs (AMD EPYC, Intel Xeon).", "r²SCAN optical spectrum in VASP, 4 runs (102 atoms): 865 to 1,693 s each on 16 vCPUs (AMD EPYC, Intel Xeon).", "r²SCAN+rVV10 elastic constants in VASP, with no result: 1,499 s on 16 vCPUs (Intel Xeon)."]}